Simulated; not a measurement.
{"formula": "C22H26CdN4O6", "space_group": "C2", "property": "refractive index and optical absorption", "method": {"name": "r²SCAN+rVV10 by independent particles, moved to HSE06's gap, without excitons, local fields, phonons or spin–orbit coupling", "program": "dft", "known_error": "In our tests on 54 crystals with direct gaps over 1.2 eV, it missed the refractive index measured below the gap by 3% on average, while Abbe numbers were about a quarter too high, and absorption near the edge was often only half the measured."}, "notes": ["Local fields would lower the index and the absorption most for light polarised perpendicular to its layers. In our tests on four layered semiconductors, that index less the one within the layers was 0.2 to 0.6 too high, so a large birefringence may be half the real one, and a small one many times too small or of the wrong sign.", "Coordinates of k are in the reciprocal axes of the conventional cell.", "The remaining notes are on the crystal's structure and ground state.", "The gap in r²SCAN+rVV10 is typically 20 to 30% too narrow, by our tests."], "caution": "The crystal's structure or ground state is in some doubt; see the notes after the results.", "values": {"refractive_index_at_long_wavelengths": 1.69, "electronic_permittivity": 2.85, "refractive_index_at_589_nm": 1.72, "refractive_index_at_589_nm_by_polarisation": {"at 4° from a": 1.65, "along b": 1.73, "nearly perpendicular to the ab plane": 1.76}, "birefringence_at_long_wavelengths": 0.106, "birefringence_at_589_nm": 0.116, "abbe_number": 36, "onset_of_direct_absorption_at_1_per_μm_eV": 5.41, "onset_above_band_gap_eV": 0.19, "onset_of_direct_absorption_at_10_per_μm_eV": 5.57, "direct_absorption_at_589_nm_per_μm": 0, "efficiency_of_an_ideal_solar_cell_0.5_μm_thick_by_direct_absorption_percent": 0.0}, "structure": {"cell": {"a": 27.44, "b": 5.269, "c": 7.535, "beta": 100.31}, "sites": [["N", "4c", 0.0515, 0, 0.9009], ["N", "4c", 0.0911, 0.245, 0.5178], ["H", "4c", -0.0008, 0.1162, 0.6818], ["H", "4c", 0.0518, 0.1585, 0.9793], ["H", "4c", 0.043, 0.8926, 0.6306], ["H", "4c", 0.086, 0.9231, 0.9283], ["H", "4c", 0.0851, 0.0779, 0.4477], ["H", "4c", 0.1257, 0.5955, 0.5324], ["H", "4c", 0.1418, 0.1877, 0.2605], ["H", "4c", 0.1284, 0.4395, 0.9885], ["H", "4c", 0.184, 0.2791, 0.4547], ["H", "4c", 0.157, 0.7757, 0.8064], ["H", "4c", 0.2278, 0.7051, 0.4561], ["H", "4c", 0.2219, 0.0803, -0.0521], ["H", "4c", 0.2576, 0.0402, 0.2705], ["Cd", "2a", 0, 0.7155, 0], ["C", "4c", 0.0382, 0.062, 0.7086], ["C", "4c", 0.0669, 0.2862, 0.6557], ["C", "4c", 0.0729, 0.5742, 0.2876], ["C", "4c", 0.1126, 0.4516, 0.431], ["C", "4c", 0.1555, 0.3499, 0.3456], ["C", "4c", 0.1568, 0.5697, 0.0515], ["C", "4c", 0.176, 0.5474, 0.2353], ["C", "4c", 0.1729, 0.7611, 0.9487], ["C", "4c", 0.2125, 0.7191, 0.3131], ["C", "4c", 0.209, 0.9318, 0.0274], ["C", "4c", 0.229, 0.9086, 0.2098], ["O", "4c", 0.0484, 0.4272, 0.1708], ["O", "4c", 0.0664, 0.8088, 0.2896], ["O", "4c", 0.0673, 0.491, 0.7357]], "relaxed_in": "r²SCAN+rVV10", "starting_structure": "a measured one from the Crystallography Open Database"}, "ground_state": {"method": "r²SCAN+rVV10", "program": "dft", "energy_above_hull_meV_per_atom": 134, "magnetic_order": "none"}, "notes_on_the_results": {"notes": ["Every transition is moved up by 1.12 eV, which makes the least direct gap 5.27 eV, as in HSE06. The band gap in HSE06 is 5.22 eV, and without phonons nothing is absorbed between the two.", "The transition across r²SCAN+rVV10's least direct gap, at a point near k = (0.17, 0, −0.17), is weak: its Kane energy 2|p|²/m is 0.02 eV, as a mean over polarisations. The first transition at that point whose mean Kane energy is 1 eV or more lies 0.98 eV higher.", "Some polarisation reaches 1 per μm at 5.28 eV, and at 5.53 eV all of them do, a spread of 0.25 eV. The first polarisation lies at 17° from c and the last nearly perpendicular to the bc plane, 82° apart. In between, the strongest absorption falls back to 0.87 per μm, at 5.36 eV.", "Up to 12 eV, the mean ε₂, smoothed, has peaks of 5.5 at 6.4 eV and 1.8 at 7.9 eV.", "The onsets share the error of HSE06's gap. In our tests on crystals other than halides to which it gave 4 to 6 eV, HSE06 missed 14 measured band gaps by 0.4 eV on average, nearly always too narrow, and 28 edges of absorption by as much, either way.", "The remaining notes are on the crystal's structure and ground state.", "The crystal's relaxation moved far from the starting structure.", "Its volume ends 7% smaller than in the measured structure from which it began. The calculation leaves out thermal and zero-point expansion."]}, "run_times": {"this_property": ["HSE06 single point with band energies (59 atoms, 15 k-points, bands at 8 k-points): 91 s on 16 vCPUs (AMD EPYC).", "r²SCAN+rVV10 single point with independent-particle optics, 2 runs (59 atoms, 36 k-points): 27 s (1 k-point for the optics, 87 empty bands) and 8.8 min (135 empty bands) on 16 vCPUs (AMD EPYC).", "Together these used 2.9 vCPU-hours."]}}